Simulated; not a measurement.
{"material": "Fd-3m HfW₂(111) on Cmcm CaTi₂O₄(001)", "family": "joints between two conductors", "design": {"substrate": "CaTi2O4", "film": "HfW2", "fit": 1}, "method": "One abrupt interface between two stoichiometric slabs in vacuum, at 0 K, with the film strained to the substrate. Indices are on the axes of each space group's standard setting. Each crystal was relaxed beforehand in r²SCAN+rVV10 in VASP. The learned potential PET-MAD ranked its faces and endings, and with D3 chose the arrangement, and but for magnetic metals and some other magnets set the film's thinning and inner displacements and each slab's far face, which DFT holds as they are. r²SCAN+rVV10 in our DFT code (PAW, 480 eV, dipole correction) relaxed up to 6 Å on each side of the interface, and the same atoms of each slab alone, for up to three pairs of endings. The values are those of the pair with the highest work of separation less the cost of its two cuts, which is the potential's less what the bare slabs gain in DFT.", "check_against_measurements": {"summary": "The works were compared with published values for 30 pairs. The 6 pairs of solid elements, whose values rest on estimated surface energies, were 0.27 J/m² off (root mean square), but the 24 of a metal on a carbide, nitride or boride, mostly measured as liquid drops and then raised by 28% (the median by which the solid metals' calculated surface energies exceed their liquids' measured surface tensions), were 1.3 J/m² too high on average, and their differences hardly beat predicting none (1.15 against 1.26 J/m²). The work functions of 41 faces, nearly all of elements, were 0.31 eV off, and 0.11 eV too low on average. Works between other compounds, and the distance, are unchecked. About a fifth of the library was added after this comparison: most of its magnets, ordered alloys and semimetals, every crystal of over 24 atoms, and those with Pr, Nd or a noble gas.", "properties": {"work of separation": {"bar": "missed, with an error in a change of 1.18 J/m², against a bar of 0.45 and 1.44 for predicting no change", "least_change_taken_as_resolved": "1.45 J/m²"}, "contact potential": {"bar": "missed, with an error in a change of 0.41 eV, against a bar of 0.30 and 0.82 for predicting no change", "least_change_taken_as_resolved": "0.45 eV"}}}, "warnings": ["Nothing tests how far the two crystals would react in time, or whether this interface could be grown. Other faces, endings or oxygen contents can give very different values."], "substrate": {"formula": "CaTi2O4", "space_group": "Cmcm", "lattice_lengths_A": [3.07, 9.7, 10.027], "face": "(001)", "cells_in_the_ending": 1, "outer_planes_before_relaxing": "O, Ti at 0.4 Å, O at 1.1 Å, Ti at 1.7 Å", "on_the_relaxed_bare_face": "each element's outermost atom lies at a depth of 0.0 Å for O, 0.6 Å for Ti and 3.6 Å for Ca", "bare_work_function_eV": 2.86}, "film": {"formula": "HfW2", "space_group": "Fd-3m", "lattice_lengths_A": [7.558, 7.558, 7.558], "face": "(111)", "cells_in_the_ending": 1, "outer_planes_before_relaxing": "Hf, W at 0.5 Å, Hf at 1.1 Å, W₃ at 2.7 Å", "on_the_relaxed_bare_face": "each element's outermost atom lies at a depth of 0.0 Å for Hf and 0.4 Å for W", "note": "The lattice lengths are the unstrained crystal's, and the bare levels the strained film's.", "bare_work_function_eV": 3.81}, "fit": "3 cells of HfW₂(111) on 5 of CaTi₂O₄(001), with [2-1-1] along [510], in 74.4 Å² and 159 atoms; the film is strained by +4.8% and −4.3% in the plane and +0.0% along its normal", "values": {"work_of_separation_J_per_m2": 3.29, "shortest_distance_across_A": 2.07, "contact_potential_eV": 0.95}, "standard_errors": {}, "definitions": {"work_of_separation_J_per_m2": "The energy to part the interface into two relaxed slabs, with the film still strained.", "shortest_distance_across_A": "The shortest distance between an atom of the substrate and one of the film.", "contact_potential_eV": "The film's work function less the substrate's, on the bare faces that join."}, "search": ["the learned potential PET-MAD, with D3's dispersion, relaxed 96 placings of 6 pairs of endings, and has a work of separation of 3.08 J/m² for this one", "CaTi₂O₄ ends, before relaxing and in one cell of its face, in O, Ti at 0.4 Å, O at 1.1 Å, Ti at 1.7 Å", "HfW₂ ends, before relaxing and in one cell of its face, in Hf, W at 0.5 Å, Hf at 1.1 Å, W₃ at 2.7 Å"], "other_endings": ["in the same DFT with HfW₂ ending in W₃, Hf at 1.6 Å, W at 2.2 Å, Hf at 2.7 Å, which ranks 0.46 J/m² behind: contact potential +2.23 eV and work of separation 2.84 J/m², with a bare work function of 5.09 eV for HfW₂ and W–O nearest across (its joined cell's furthest atom, of Ti, moved 0.53 Å)", "in the same DFT with HfW₂ ending in Hf, W₃ at 1.6 Å, which ranks 0.71 J/m² behind: contact potential +0.13 eV and work of separation 2.84 J/m², with a bare work function of 2.99 eV for HfW₂ and Hf–O nearest across (its joined cell's furthest atom, of Hf, moved 0.44 Å)"], "bonding": "shortest distance across 2.07 Å (Hf–O, the film's atom first); contacts within 1.17 times their covalent radii and 0.7 Å of both atoms' shortest: Hf–O 6.7 per nm² at 2.07–2.76 Å, W–O 4.0 per nm² at 2.12–2.18 Å, W–Ti 2.7 per nm² at 2.63 Å, Hf–Ti 4.0 per nm² at 3.08–3.30 Å", "structure": {"cell_A": [[-7.675, -4.85, 0.0], [7.675, -4.85, 0.0], [0.0, 0.0, 40.32]], "symbols": "Ca O O Ti O Ti O Ca O O Ti O Ti O Ca O O Ti O Ti O Ca O O Ti O Ti O Ca O O Ti O Ti O Ca O O Ti O Ti O Ca O O Ti O Ti O Ca O O Ti O Ti O Ca O O Ti O Ti O Ca O O Ti O Ti O Ca O O Ti O Ti O Ca O O Ti O Ti O Ca O O Ti O Ti O Ca O O Ti O Ti O Ca O O Ti O Ti O W W W Hf W Hf W W W Hf W Hf W W W Hf W Hf W W W Hf W Hf W W W Hf W Hf W W W Hf W Hf W W W Hf W Hf W W W Hf W Hf W W W Hf W Hf", "substrate_atoms": 105, "positions_from_the_learned_potential_A": [[-1.53, -3.8, 7.04], [6.14, -5.35, 7.02], [-3.07, -2.61, 8.28], [-1.53, -1.2, 8.72], [-4.6, -4.85, 9.42], [-3.07, -3.64, 10.06], [-1.53, -2.26, 10.46], [4.61, -6.02, 11.89], [-3.07, -4.26, 11.89], [-1.54, -2.26, 13.33], [-3.07, -3.65, 13.75], [-4.61, -4.85, 14.4], [-1.54, -1.2, 15.04], [-3.07, -2.59, 15.47], [-1.52, -3.68, 16.94], [6.14, -5.4, 16.84], [-3.1, -2.51, 18.3], [-1.55, -1.13, 18.71], [-4.62, -4.77, 19.24], [-3.01, -3.61, 20.04], [-1.46, -2.2, 20.3], [1.54, -3.8, 7.04], [-6.14, -5.35, 7.02], [0.0, -2.61, 8.28], [1.54, -1.2, 8.72], [-1.53, -4.85, 9.42], [0.0, -3.64, 10.06], [1.54, -2.26, 10.46], [-0.0, -1.17, 11.89], [0.0, -4.26, 11.89], [1.54, -2.26, 13.33], [0.0, -3.65, 13.75], [-1.54, -4.85, 14.4], [1.54, -1.2, 15.04], [0.0, -2.59, 15.47], [1.53, -3.71, 16.91], [-6.14, -5.41, 16.84], [0.05, -2.53, 18.26], [1.53, -1.23, 18.73], [-1.49, -4.77, 19.24], [0.04, -3.58, 20.08], [1.53, -2.22, 20.43], [-4.6, -3.8, 7.04], [3.07, -5.35, 7.02], [1.54, -7.46, 8.28], [3.07, -6.05, 8.72], [-7.67, -4.85, 9.42], [1.54, -8.49, 10.06], [3.07, -7.11, 10.46], [1.54, -6.02, 11.89], [-6.14, -4.26, 11.89], [3.07, -7.11, 13.33], [1.54, -8.5, 13.75], [0.0, 0.0, 14.4], [3.07, -6.05, 15.04], [1.54, -7.44, 15.47], [-4.62, -3.66, 16.94], [3.06, -5.47, 16.89], [1.53, -7.4, 18.41], [3.08, -6.08, 18.79], [0.01, -9.62, 19.24], [1.54, -8.54, 20.25], [3.05, -7.1, 20.58], [4.61, -3.8, 7.04], [-3.07, -5.35, 7.02], [3.07, -2.61, 8.28], [-3.07, -6.05, 8.72], [1.54, -4.85, 9.42], [3.07, -3.64, 10.06], [-3.07, -7.11, 10.46], [-4.61, -6.02, 11.89], [3.07, -4.26, 11.89], [-3.07, -7.11, 13.33], [3.07, -3.65, 13.75], [1.54, -4.85, 14.4], [-3.07, -6.05, 15.04], [3.07, -2.59, 15.47], [4.59, -3.67, 16.94], [-3.07, -5.4, 16.85], [3.02, -2.53, 18.27], [-3.06, -5.99, 18.72], [1.53, -4.83, 19.32], [3.02, -3.58, 20.09], [-3.15, -7.05, 20.32], [0.0, -8.65, 7.04], [0.0, -5.35, 7.02], [-1.53, -7.46, 8.28], [0.0, -6.05, 8.72], [4.61, -4.85, 9.42], [-1.53, -8.49, 10.06], [0.0, -7.11, 10.46], [-1.54, -6.02, 11.89], [6.14, -4.26, 11.89], [-0.0, -7.11, 13.33], [-1.54, -8.5, 13.75], [4.61, -4.85, 14.4], [0.0, -6.05, 15.04], [-1.54, -7.44, 15.47], [0.01, -8.51, 16.94], [0.0, -5.47, 16.89], [-1.52, -7.36, 18.3], [-0.01, -6.08, 18.79], [4.55, -4.77, 19.24], [-1.61, -8.48, 20.02], [0.01, -7.1, 20.58], [0.25, -3.48, 33.3], [-2.34, -3.47, 33.3], [-1.05, -5.97, 33.27], [-3.6, -5.96, 31.82], [-1.04, -4.35, 31.2], [-3.6, -2.75, 30.69], [-2.33, -5.2, 29.03], [-4.88, -5.2, 29.03], [-1.05, -2.78, 29.03], [-3.61, -2.81, 27.39], [-3.6, -6.06, 26.85], [-1.04, -4.45, 26.31], [2.8, -2.07, 24.66], [-2.3, -6.9, 24.64], [-3.6, -4.48, 24.7], [-1.06, -4.43, 23.12], [1.52, -2.91, 22.4], [-3.58, -6.11, 22.1], [5.37, -3.48, 33.3], [2.78, -3.47, 33.3], [4.07, -5.97, 33.27], [1.52, -5.96, 31.82], [4.07, -4.35, 31.2], [1.51, -2.75, 30.69], [2.79, -5.2, 29.03], [0.24, -5.2, 29.03], [4.07, -2.78, 29.03], [1.51, -2.81, 27.39], [1.51, -6.05, 26.83], [4.07, -4.45, 26.31], [0.23, -6.87, 24.61], [2.8, -6.87, 24.62], [1.52, -4.47, 24.65], [4.1, -4.43, 23.12], [-0.82, -7.82, 22.42], [1.52, -5.97, 21.9], [-4.86, -3.48, 33.3], [0.22, -8.32, 33.3], [1.51, -1.12, 33.27], [-1.04, -1.11, 31.82], [-6.16, -4.35, 31.2], [-1.04, -7.6, 30.69], [0.23, -0.35, 29.03], [5.35, -5.2, 29.03], [1.51, -7.62, 29.03], [-1.05, -7.66, 27.39], [-1.05, -1.2, 26.85], [-6.16, -4.44, 26.32], [-2.34, -2.06, 24.65], [0.24, -2.07, 24.66], [6.63, -4.48, 24.7], [-6.16, -4.49, 23.21], [-3.82, -2.96, 22.43], [-1.08, -1.28, 22.1]], "relaxed_positions_A": [[-1.53, -3.8, 7.04], [6.14, -5.35, 7.02], [-3.07, -2.61, 8.28], [-1.53, -1.2, 8.72], [-4.6, -4.85, 9.42], [-3.07, -3.64, 10.06], [-1.53, -2.26, 10.46], [4.61, -6.02, 11.89], [-3.07, -4.26, 11.89], [-1.54, -2.26, 13.33], [-3.07, -3.65, 13.75], [-4.61, -4.85, 14.4], [-1.54, -1.2, 15.04], [-3.07, -2.59, 15.47], [-1.52, -3.66, 16.95], [6.14, -5.41, 16.84], [-3.1, -2.52, 18.31], [-1.55, -1.13, 18.73], [-4.65, -4.76, 19.2], [-3.04, -3.64, 20.03], [-1.48, -2.2, 20.34], [1.54, -3.8, 7.04], [-6.14, -5.35, 7.02], [0.0, -2.61, 8.28], [1.54, -1.2, 8.72], [-1.53, -4.85, 9.42], [0.0, -3.64, 10.06], [1.54, -2.26, 10.46], [0.0, -1.17, 11.89], [0.0, -4.26, 11.89], [1.54, -2.26, 13.33], [0.0, -3.65, 13.75], [-1.54, -4.85, 14.4], [1.54, -1.2, 15.04], [0.0, -2.59, 15.47], [1.53, -3.71, 16.91], [-6.14, -5.43, 16.84], [0.04, -2.54, 18.29], [1.53, -1.26, 18.72], [-1.49, -4.76, 19.25], [0.03, -3.58, 20.14], [1.53, -2.2, 20.43], [-4.6, -3.8, 7.04], [3.07, -5.35, 7.02], [1.54, -7.46, 8.28], [3.07, -6.05, 8.72], [-7.67, -4.85, 9.42], [1.54, -8.49, 10.06], [3.07, -7.11, 10.46], [1.54, -6.02, 11.89], [-6.14, -4.26, 11.89], [3.07, -7.11, 13.33], [1.54, -8.5, 13.75], [0.0, 0.0, 14.4], [3.07, -6.05, 15.04], [1.54, -7.44, 15.47], [-4.62, -3.67, 16.95], [3.06, -5.46, 16.88], [1.53, -7.39, 18.4], [3.08, -6.07, 18.79], [0.04, -9.61, 19.2], [1.53, -8.54, 20.23], [3.01, -7.1, 20.56], [4.61, -3.8, 7.04], [-3.07, -5.35, 7.02], [3.07, -2.61, 8.28], [-3.07, -6.05, 8.72], [1.54, -4.85, 9.42], [3.07, -3.64, 10.06], [-3.07, -7.11, 10.46], [-4.61, -6.02, 11.89], [3.07, -4.26, 11.89], [-3.07, -7.11, 13.33], [3.07, -3.65, 13.75], [1.54, -4.85, 14.4], [-3.07, -6.05, 15.04], [3.07, -2.59, 15.47], [4.59, -3.66, 16.95], [-3.07, -5.41, 16.84], [3.02, -2.54, 18.29], [-3.06, -5.98, 18.73], [1.53, -4.82, 19.36], [3.04, -3.58, 20.15], [-3.13, -7.05, 20.34], [0.0, -8.65, 7.04], [0.0, -5.35, 7.02], [-1.53, -7.46, 8.28], [0.0, -6.05, 8.72], [4.61, -4.85, 9.42], [-1.53, -8.49, 10.06], [0.0, -7.11, 10.46], [-1.54, -6.02, 11.89], [6.14, -4.26, 11.89], [0.0, -7.11, 13.33], [-1.54, -8.5, 13.75], [4.61, -4.85, 14.4], [0.0, -6.05, 15.04], [-1.54, -7.44, 15.47], [0.01, -8.51, 16.95], [0.01, -5.46, 16.88], [-1.51, -7.37, 18.31], [-0.02, -6.07, 18.79], [4.55, -4.76, 19.25], [-1.57, -8.49, 20.03], [0.05, -7.1, 20.56], [0.26, -3.5, 33.33], [-2.33, -3.5, 33.33], [-1.04, -5.99, 33.3], [-3.59, -5.98, 31.85], [-1.03, -4.37, 31.23], [-3.59, -2.77, 30.71], [-2.32, -5.22, 29.06], [-4.87, -5.22, 29.06], [-1.04, -2.8, 29.06], [-3.6, -2.83, 27.42], [-3.59, -6.06, 26.88], [-1.03, -4.45, 26.32], [2.8, -2.05, 24.69], [-2.29, -6.9, 24.67], [-3.6, -4.47, 24.71], [-1.04, -4.42, 23.15], [1.52, -2.9, 22.43], [-3.53, -6.11, 22.14], [5.38, -3.5, 33.33], [2.79, -3.5, 33.33], [4.08, -5.99, 33.3], [1.53, -5.98, 31.85], [4.08, -4.37, 31.23], [1.52, -2.77, 30.71], [2.8, -5.22, 29.06], [0.25, -5.22, 29.06], [4.08, -2.8, 29.06], [1.52, -2.83, 27.42], [1.52, -6.06, 26.85], [4.08, -4.45, 26.32], [0.25, -6.87, 24.64], [2.8, -6.87, 24.65], [1.52, -4.46, 24.67], [4.09, -4.42, 23.16], [-0.82, -7.77, 22.44], [1.53, -5.95, 21.88], [-4.85, -3.5, 33.33], [0.23, -8.34, 33.33], [1.52, -1.14, 33.3], [-1.03, -1.13, 31.85], [-6.15, -4.37, 31.23], [-1.03, -7.62, 30.71], [0.24, -0.37, 29.06], [5.36, -5.22, 29.06], [1.52, -7.65, 29.06], [-1.04, -7.68, 27.42], [-1.04, -1.21, 26.88], [-6.15, -4.45, 26.34], [-2.34, -2.05, 24.68], [0.24, -2.05, 24.69], [6.64, -4.47, 24.71], [-6.15, -4.48, 23.21], [-3.81, -2.93, 22.44], [-1.1, -1.27, 22.14]], "largest_force_eV_per_A": 0.076}, "run_times": ["structure search with the learned potential PET-MAD and D3 (159 atoms): 432 s on 16 vCPUs (AMD EPYC).", "r²SCAN+rVV10 relaxation of a slab in our DFT code, 4 runs (105 to 159 atoms): 244 to 3,039 s each on 16 vCPUs (AMD EPYC).", "r²SCAN+rVV10 single point of a slab in our DFT code, 4 runs (105 to 159 atoms): 356 to 4,005 s each on 16 vCPUs (AMD EPYC).", "r²SCAN+rVV10 relaxation of a slab in our DFT code, 3 runs (54 atoms): 65 to 109 s each on 16 vCPUs (AMD EPYC, Intel Xeon).", "r²SCAN+rVV10 single point of a slab in our DFT code, 3 runs (54 atoms): 76 to 101 s each on 16 vCPUs (AMD EPYC)."]}